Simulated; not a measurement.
{"subject": "Diffusion of Hf along the Σ3 (112)[1-10] symmetric tilt boundary of Mo (bcc)", "series": ["Solutes and the host's own atoms diffusing along the Σ3 (112)[1-10] symmetric tilt boundary of Mo (bcc), in which the moving element changes", "Diffusion of Hf along grain boundaries of Mo (bcc), in which the boundary changes", "Diffusion of Hf along the Σ3 (112)[1-10] symmetric tilt boundary of metals, in which the host changes"], "method": "Plane-wave PAW r²SCAN, at a cutoff of 450 eV, with no spin–orbit coupling, zero-point energy, tunnelling or entropy. The periodic cell has 120 sites and one defect, 8.9 Å from its images. Its size is fixed, as are the atoms at its second boundary, 12.9 Å away. The perfect crystal's cell has 128 sites, and meshes that are about as dense. A learned potential proposed the defect's forms and the hops between them, some of several atoms at once, within about 4.5 Å of the boundary. An optimiser of ours then relaxed on r²SCAN's forces the forms that might be lowest, and the forms and saddles of the lowest routes, aiming at 0.03 eV/Å, on 6 k-points and with a Gaussian smearing of 0.25 eV. Those runs had no spin. It passed by those of the host's hops that the potential, corrected by the case's DFT results, put about 0.3 eV or more under their route's top. Hops in which atoms pass from site to site in a ring round the cell were left out. Each relaxed hop was traced from end to end, in steps that move no atom by more than about 1 Å, so a short one may have no points but its ends and its top. No frequencies were calculated. Each energy is a single point on 30 k-points, with a search for lower electronic states, extrapolated from a smearing of 0.15 eV. There the program solves a few k-points and interpolates to the rest, and the search's trials take a coarser mesh. The other methods are such single points on r²SCAN's deciding structures, on 30 k-points, scaled to their own volume of Mo: PBEsol (300 eV, lengths × 0.9932) and RPBE (300 eV, lengths × 1.008). Lengths, charges and moments are r²SCAN's. A route is a chain of hops that carries Hf on without end, at least partly along the named direction, and its migration barrier is its highest point over that defect's lowest form. A guest and its vacancy or extra atom travel together, within about half the cell's width, so routes on which they part are left out. Each activation energy counts from the lowest state in its own cell, so where the boundary binds the mover it can have a higher one than the crystal and still carry more. An activation energy adds the cost of forming that defect from the lowest state of Hf in the same cell, with the host's atoms taken from or given to the perfect crystal.", "known_errors": "In random cases without a gap, a second search, twice as hard and on another potential, changed the easiest direction's value by 0.03 eV on average (2% of the mean value), and by over 0.1 eV in 4 of 32, and the other direction's by 0.02 eV on average (1% of the mean value), and by over 0.1 eV in 3 of 32. In tests, mostly of metals' grain boundaries, a new search in a cell of about twice the area changed the easiest direction's value by 0.15 eV on average (8% of the mean value), and by over 0.1 eV in 7 of 12, and the other direction's by 0.13 eV on average (6% of the mean value), and by over 0.1 eV in 3 of 11. One ordered boundary or interface at 0 K isn't a real one, which is more disordered and has many routes.", "lab_check": "This sort missed its lab check, of activation energies in metals. Differences between guests in one metal were off by 0.41 eV, or 148% of their measured size. Differences between metals' self-diffusion were off by 0.50 eV, or 54% of their measured size. Most guests' measurements are of the triple product, which includes segregation, and were compared with the route's top over the guest in the perfect crystal. The median of three of our higher-energy boundaries stood for a polycrystal. Each was taken in its easiest direction, though a real polycrystal needs the harder ones too.", "clean_boundary": {"method": "r²SCAN", "crystal": "bcc", "sigma": 3, "disorientation_deg": 60.0, "energy_J_m2": 0.627, "excess_volume_A": 0.07, "work_of_separation_J_m2": 5.64, "roomiest_hole_radius_A": 1.95, "roomiest_hole_radius_in_the_bulk_A": 1.76, "repeat_in_coincidence_cells": 1, "found_by": "A search of 3,682 trials on interatomic potentials, ranked by the learned PET-MAD, varied the grains' slide, the boundary's number of atoms and its repeat, at the crystal's composition. r²SCAN relaxed the lowest candidates, and this is the lowest of those that ended soundly, or the simplest that ties with it."}, "in_the_perfect_crystal": [{"defect": "Hf on a site", "searched": {"PET-MAD": {"starts": 5, "forms": 1}, "r²SCAN": {"forms": 1}}, "forms": [{"form": "A", "Hf": {"neighbours_A": {"Mo": [2.78, 2.78, 2.78, 2.78, 2.78, 2.78, 2.78, 2.78, 3.16, 3.16, 3.16, 3.16, 3.16, 3.16]}, "next_atom_beyond_those_A": 4.46, "Voronoi_volume_A3": 16.3, "from_the_nearest_Mo_site_A": 0.0, "Bader_charge_e": 1.18}, "over_the_lowest_form_eV": {"r²SCAN": 0.0}}], "lowest_form_over_the_lowest_state_of_Hf_here_eV": {"r²SCAN": 0.0, "PBEsol": 0.0, "RPBE": 0.0}}, {"defect": "Hf in place of Mo, with one Mo vacancy", "searched": {"PET-MAD": {"starts": 25, "forms": 6, "paths": 16}, "r²SCAN": {"forms": 4, "paths": 2, "further_tops_looked_at": 1}}, "forms": [{"form": "A", "Hf": {"neighbours_A": {"Mo": [2.75, 2.75, 2.75, 2.82, 2.82, 2.83, 2.93, 3.07, 3.08, 3.08, 3.24, 3.24, 3.24]}, "next_atom_beyond_those_A": 4.27, "Voronoi_volume_A3": 18.5, "from_the_nearest_Mo_site_A": 0.19, "Bader_charge_e": 1.23}, "emptiest_Mo_site_before_it_was_emptied": {"neighbours_A": {"Mo": [2.73, 2.73, 2.73, 2.73, 2.73, 2.73, 2.73, 2.73, 3.15, 3.15, 3.15, 3.15, 3.15, 3.15]}, "next_atom_beyond_those_A": 4.46, "Voronoi_volume_A3": 15.6}, "nearest_atom_to_that_site_now_A": 2.54, "Hf_to_that_A": 2.54, "over_the_lowest_form_eV": {"r²SCAN": 0.0}}, {"form": "B", "Hf": {"neighbours_A": {"Mo": [2.78, 2.78, 2.78, 2.78, 2.78, 2.78, 2.79, 2.79, 3.15, 3.15, 3.15, 3.15, 3.17, 3.17]}, "next_atom_beyond_those_A": 4.45, "Voronoi_volume_A3": 16.3, "from_the_nearest_Mo_site_A": 0.01, "Bader_charge_e": 1.19}, "emptiest_Mo_site_before_it_was_emptied": {"neighbours_A": {"Mo": [2.73, 2.73, 2.73, 2.73, 2.73, 2.73, 2.73, 2.73, 3.15, 3.15, 3.15, 3.15, 3.15, 3.15]}, "next_atom_beyond_those_A": 4.46, "Voronoi_volume_A3": 15.6}, "nearest_atom_to_that_site_now_A": 2.68, "Hf_to_that_A": 4.44, "over_the_lowest_form_eV": {"r²SCAN": 0.13}}], "lowest_form_over_the_lowest_state_of_Hf_here_eV": {"r²SCAN": 2.96, "PBEsol": 2.89, "RPBE": 2.65}, "main_hops": [{"hop": 1, "between_forms": ["A", "A"], "atoms_that_move_A": [["Hf", 2.34]], "Hf_at_the_top": {"neighbours_A": {"Mo": [2.74, 2.74, 2.74, 2.74, 2.74, 2.74]}, "next_atom_beyond_those_A": 3.39, "Voronoi_volume_A3": 20.3, "Bader_charge_e": 1.22}, "top_over_its_two_ends_eV": {"r²SCAN": [0.93, 0.93]}, "top_over_the_lowest_form_eV": {"r²SCAN": 0.93}}, {"hop": 2, "between_forms": ["A", "B"], "atoms_that_move_A": [["Mo", 2.66]], "Mo_at_the_top": {"neighbours_A": {"Mo": [2.64, 2.67, 2.67, 2.71, 2.72, 2.74]}, "next_atom_beyond_those_A": 3.14, "Voronoi_volume_A3": 19.3, "Bader_charge_e": 0.06}, "top_over_its_two_ends_eV": {"r²SCAN": [1.44, 1.31]}, "top_over_the_lowest_form_eV": {"r²SCAN": 1.44}}], "lowest_route_in_any_direction": {"hops_in_a_repeat": 7, "repeat_A": 2.74, "highest_hop": 2, "migration_barrier_eV": {"r²SCAN": 1.44, "PBEsol": 1.33, "RPBE": 1.28}}}, {"defect": "Hf as an interstitial, or on a site beside an interstitial Mo atom", "not_calculated": "The learned potential put this defect's forms, and any routes that it found, over 1 eV above another's."}], "at_the_boundary": [{"defect": "Hf on a site", "searched": {"PET-MAD": {"starts": 20, "forms": 4}, "r²SCAN": {"forms": 4}}, "forms": [{"form": "A", "Hf": {"height_A": 0.0, "neighbours_A": {"Mo": [2.79, 2.8, 2.81, 2.82, 2.82, 2.82, 2.83, 2.83, 3.17, 3.17, 3.17, 3.17, 3.21, 3.21]}, "next_atom_beyond_those_A": 4.45, "Voronoi_volume_A3": 17.0, "from_the_nearest_Mo_site_A": 0.03, "Bader_charge_e": 1.2}, "over_the_lowest_form_eV": {"r²SCAN": 0.0}}], "lowest_form_over_the_lowest_state_of_Hf_here_eV": {"r²SCAN": 0.0, "PBEsol": 0.0, "RPBE": 0.0}}, {"defect": "Hf in place of Mo, with one Mo vacancy", "searched": {"PET-MAD": {"starts": 111, "forms": 89, "paths": 229}, "r²SCAN": {"forms": 11, "paths": 8, "further_tops_looked_at": 3}}, "forms": [{"form": "A", "Hf": {"height_A": 1.02, "neighbours_A": {"Mo": [2.78, 2.78, 2.79, 2.83, 2.87, 2.87, 3.01, 3.06, 3.06, 3.28, 3.28, 3.32, 3.55, 3.61]}, "next_atom_beyond_those_A": 4.31, "Voronoi_volume_A3": 19.5, "from_the_nearest_Mo_site_A": 0.34, "Bader_charge_e": 1.23}, "emptiest_Mo_site_before_it_was_emptied": {"height_A": 1.36, "neighbours_A": {"Mo": [2.69, 2.71, 2.71, 2.72, 2.73, 2.73, 2.77, 2.77, 3.13, 3.14, 3.14, 3.17, 3.17]}, "next_atom_beyond_those_A": 3.85, "Voronoi_volume_A3": 15.9}, "nearest_atom_to_that_site_now_A": 2.38, "Hf_to_that_A": 2.38, "over_the_lowest_form_eV": {"r²SCAN": 0.0}}, {"form": "B", "Hf": {"height_A": 1.3, "neighbours_A": {"Mo": [2.72, 2.72, 2.72, 2.93, 2.97, 2.97, 2.97, 2.97, 2.98, 3.11, 3.39, 3.39, 3.39]}, "next_atom_beyond_those_A": 4.08, "Voronoi_volume_A3": 19.1, "from_the_nearest_Mo_site_A": 0.45, "Bader_charge_e": 1.21}, "emptiest_Mo_site_before_it_was_emptied": {"height_A": 1.36, "neighbours_A": {"Mo": [2.69, 2.71, 2.71, 2.72, 2.73, 2.73, 2.77, 2.77, 3.13, 3.14, 3.14, 3.17, 3.17]}, "next_atom_beyond_those_A": 3.85, "Voronoi_volume_A3": 15.9}, "nearest_atom_to_that_site_now_A": 2.29, "Hf_to_that_A": 2.29, "over_the_lowest_form_eV": {"r²SCAN": 0.11}}, {"form": "C", "Hf": {"height_A": 1.3, "neighbours_A": {"Mo": [2.74, 2.75, 2.81, 2.81, 2.82, 2.83, 2.93, 3.09, 3.09, 3.23, 3.23, 3.23]}, "next_atom_beyond_those_A": 3.61, "Voronoi_volume_A3": 18.9, "from_the_nearest_Mo_site_A": 0.16, "Bader_charge_e": 1.23}, "emptiest_Mo_site_before_it_was_emptied": {"height_A": 1.36, "neighbours_A": {"Mo": [2.69, 2.71, 2.71, 2.72, 2.73, 2.73, 2.77, 2.77, 3.13, 3.14, 3.14, 3.17, 3.17]}, "next_atom_beyond_those_A": 3.85, "Voronoi_volume_A3": 15.9}, "nearest_atom_to_that_site_now_A": 2.58, "Hf_to_that_A": 2.58, "over_the_lowest_form_eV": {"r²SCAN": 0.26}}, {"form": "D", "Hf": {"height_A": 2.5, "neighbours_A": {"Mo": [2.75, 2.76, 2.79, 2.8, 2.82, 2.83, 2.95, 3.06, 3.08, 3.09, 3.23, 3.25, 3.26]}, "next_atom_beyond_those_A": 4.2, "Voronoi_volume_A3": 18.5, "from_the_nearest_Mo_site_A": 0.2, "Bader_charge_e": 1.23}, "emptiest_Mo_site_before_it_was_emptied": {"height_A": 1.36, "neighbours_A": {"Mo": [2.69, 2.71, 2.71, 2.72, 2.73, 2.73, 2.77, 2.77, 3.13, 3.14, 3.14, 3.17, 3.17]}, "next_atom_beyond_those_A": 3.85, "Voronoi_volume_A3": 15.9}, "nearest_atom_to_that_site_now_A": 2.51, "Hf_to_that_A": 2.51, "over_the_lowest_form_eV": {"r²SCAN": 0.3}}, {"form": "E", "Hf": {"height_A": 2.59, "neighbours_A": {"Mo": [2.75, 2.77, 2.78, 2.78, 2.79, 2.79, 2.79, 2.81, 3.15, 3.15, 3.15, 3.15, 3.17, 3.18]}, "next_atom_beyond_those_A": 4.43, "Voronoi_volume_A3": 16.4, "from_the_nearest_Mo_site_A": 0.03, "Bader_charge_e": 1.18}, "emptiest_Mo_site_before_it_was_emptied": {"height_A": 1.36, "neighbours_A": {"Mo": [2.69, 2.71, 2.71, 2.72, 2.73, 2.73, 2.77, 2.77, 3.13, 3.14, 3.14, 3.17, 3.17]}, "next_atom_beyond_those_A": 3.85, "Voronoi_volume_A3": 15.9}, "nearest_atom_to_that_site_now_A": 2.58, "Hf_to_that_A": 4.41, "over_the_lowest_form_eV": {"r²SCAN": 0.48}}, {"form": "F", "Hf": {"height_A": 1.27, "neighbours_A": {"Mo": [2.72, 2.77, 2.77, 2.78, 2.81, 2.85, 2.86, 2.86, 3.1, 3.1, 3.14, 3.2, 3.2]}, "next_atom_beyond_those_A": 3.61, "Voronoi_volume_A3": 16.8, "from_the_nearest_Mo_site_A": 0.15, "Bader_charge_e": 1.14}, "emptiest_Mo_site_before_it_was_emptied": {"height_A": 1.36, "neighbours_A": {"Mo": [2.69, 2.71, 2.71, 2.72, 2.73, 2.73, 2.77, 2.77, 3.13, 3.14, 3.14, 3.17, 3.17]}, "next_atom_beyond_those_A": 3.85, "Voronoi_volume_A3": 15.9}, "nearest_atom_to_that_site_now_A": 2.56, "Hf_to_that_A": 3.88, "over_the_lowest_form_eV": {"r²SCAN": 0.52}}, {"form": "G", "Hf": {"height_A": 1.4, "neighbours_A": {"Mo": [2.74, 2.8, 2.8, 2.82, 2.87, 2.92, 2.96, 3.01, 3.06, 3.12, 3.16, 3.35, 3.6]}, "next_atom_beyond_those_A": 4.13, "Voronoi_volume_A3": 19.1, "from_the_nearest_Mo_site_A": 0.33, "Bader_charge_e": 1.23}, "emptiest_Mo_site_before_it_was_emptied": {"height_A": 2.61, "neighbours_A": {"Mo": [2.71, 2.71, 2.72, 2.73, 2.73, 2.73, 2.73, 2.76, 3.14, 3.14, 3.14, 3.14, 3.15, 3.19]}, "next_atom_beyond_those_A": 4.44, "Voronoi_volume_A3": 15.6}, "nearest_atom_to_that_site_now_A": 2.46, "Hf_to_that_A": 2.46, "over_the_lowest_form_eV": {"r²SCAN": 0.63}}, {"form": "H", "Hf": {"height_A": 2.59, "neighbours_A": {"Mo": [2.73, 2.73, 2.75, 2.85, 2.85, 2.86, 2.96, 3.06, 3.06, 3.06, 3.25, 3.26, 3.28]}, "next_atom_beyond_those_A": 4.21, "Voronoi_volume_A3": 18.6, "from_the_nearest_Mo_site_A": 0.24, "Bader_charge_e": 1.23}, "emptiest_Mo_site_before_it_was_emptied": {"height_A": 2.61, "neighbours_A": {"Mo": [2.71, 2.71, 2.72, 2.73, 2.73, 2.73, 2.73, 2.76, 3.14, 3.14, 3.14, 3.14, 3.15, 3.19]}, "next_atom_beyond_those_A": 4.44, "Voronoi_volume_A3": 15.6}, "nearest_atom_to_that_site_now_A": 2.49, "Hf_to_that_A": 2.49, "over_the_lowest_form_eV": {"r²SCAN": 0.75}}], "lowest_form_over_the_lowest_state_of_Hf_here_eV": {"r²SCAN": 2.41, "PBEsol": 2.35, "RPBE": 2.15}, "main_hops": [{"hop": 1, "between_forms": ["B", "C"], "atoms_that_move_A": [["Hf", 2.14]], "Hf_at_the_top": {"height_A": 1.28, "neighbours_A": {"Mo": [2.72, 2.72, 2.74, 2.8, 2.81, 2.89, 3.01, 3.25, 3.25]}, "next_atom_beyond_those_A": 3.57, "Voronoi_volume_A3": 20.2, "Bader_charge_e": 1.2}, "top_over_its_two_ends_eV": {"r²SCAN": [0.59, 0.44]}, "top_over_the_lowest_form_eV": {"r²SCAN": 0.7}}, {"hop": 2, "between_forms": ["G", "D"], "atoms_that_move_A": [["Hf", 2.26]], "Hf_at_the_top": {"height_A": 1.93, "neighbours_A": {"Mo": [2.74, 2.74, 2.75, 2.75, 2.77, 2.78]}, "next_atom_beyond_those_A": 3.35, "Voronoi_volume_A3": 20.3, "Bader_charge_e": 1.21}, "top_over_its_two_ends_eV": {"r²SCAN": [0.5, 0.83]}, "top_over_the_lowest_form_eV": {"r²SCAN": 1.13}}, {"hop": 3, "between_forms": ["B", "one that isn't listed"], "atoms_that_move_A": [["Mo", 2.55]], "Mo_at_the_top": {"height_A": 1.72, "neighbours_A": {"Mo": [2.6, 2.68, 2.7, 2.76, 2.77, 2.81, 3.1, 3.16], "Hf": [3.08]}, "next_atom_beyond_those_A": 3.61, "Voronoi_volume_A3": 19.2, "Bader_charge_e": 0.01}, "top_over_the_lowest_form_eV": {"r²SCAN": 1.6}}, {"hop": 4, "between_forms": ["B", "one that isn't listed"], "atoms_that_move_A": [["Mo", 2.45]], "Mo_at_the_top": {"height_A": 0.38, "neighbours_A": {"Mo": [2.63, 2.63, 2.76, 2.78, 2.78, 3.02, 3.18, 3.19], "Hf": [2.99]}, "next_atom_beyond_those_A": 3.46, "Voronoi_volume_A3": 19.7, "Bader_charge_e": 0.03}, "top_over_the_lowest_form_eV": {"r²SCAN": 1.6}}, {"hop": 5, "between_forms": ["E", "H"], "atoms_that_move_A": [["Mo", 2.61]], "Mo_at_the_top": {"height_A": 2.08, "neighbours_A": {"Mo": [2.63, 2.68, 2.7, 2.71, 2.72, 2.74]}, "next_atom_beyond_those_A": 3.13, "Voronoi_volume_A3": 19.1, "Bader_charge_e": 0.04}, "top_over_its_two_ends_eV": {"r²SCAN": [1.16, 0.9]}, "top_over_the_lowest_form_eV": {"r²SCAN": 1.64}}, {"hop": 6, "between_forms": ["F", "C"], "atoms_that_move_A": [["Mo", 2.42]], "Mo_at_the_top": {"height_A": 0.21, "neighbours_A": {"Mo": [2.57, 2.57, 2.83, 2.83, 2.97, 3.01], "Hf": [2.95]}, "next_atom_beyond_those_A": 3.28, "Voronoi_volume_A3": 20.0, "Bader_charge_e": 0.06}, "top_over_its_two_ends_eV": {"r²SCAN": [1.14, 1.41]}, "top_over_the_lowest_form_eV": {"r²SCAN": 1.66}}], "lowest_route_along_[1-10]": {"hops_in_a_repeat": 12, "repeat_A": {"[1-10]": 4.46, "[11-1]": 0.0}, "highest_hop": 5, "migration_barrier_eV": {"r²SCAN": 1.64, "PBEsol": 1.58, "RPBE": 1.51}}, "lowest_route_along_[11-1]": {"hops_in_a_repeat": 5, "repeat_A": {"[1-10]": 0.0, "[11-1]": 2.73}, "highest_hop": 6, "migration_barrier_eV": {"r²SCAN": 1.66, "PBEsol": 1.58, "RPBE": 1.52}}}, {"defect": "Hf as an interstitial, or on a site beside an interstitial Mo atom", "not_calculated": "The learned potential put this defect's forms, and any routes that it found, over 1 eV above another's."}], "result": {"in the perfect crystal": {"carried_in_r²SCAN_by": "Hf in place of Mo, with one Mo vacancy", "activation_energy_eV": {"r²SCAN": 4.39, "PBEsol": 4.22, "RPBE": 3.93}}, "along [1-10]": {"carried_in_r²SCAN_by": "Hf in place of Mo, with one Mo vacancy", "activation_energy_eV": {"r²SCAN": 4.06, "PBEsol": 3.92, "RPBE": 3.65}}, "along [11-1]": {"carried_in_r²SCAN_by": "Hf in place of Mo, with one Mo vacancy", "activation_energy_eV": {"r²SCAN": 4.07, "PBEsol": 3.92, "RPBE": 3.66}}, "segregation_energy_eV_negative_if_bound": {"r²SCAN": -0.04, "PBEsol": -0.01, "RPBE": -0.03}, "easiest_top_over_the_lowest_state_in_the_perfect_crystal_eV": {"r²SCAN": 4.02, "PBEsol": 3.91, "RPBE": 3.62}, "easiest_direction_less_the_perfect_crystal_eV": {"r²SCAN": -0.34, "PBEsol": -0.3, "RPBE": -0.28}, "agreement": "The methods agree on the sign. In r²SCAN, PBEsol and RPBE the activation energy is lower along the boundary. They span 0.06 eV, or 18% of the largest.", "with_the_segregation_energy_counted": {"about": "That difference plus the segregation energy is the change in the activation energy of the flux of Hf, while it's dilute and in equilibrium with the perfect crystal. A strongly bound one soon fills its sites, and then gains less.", "easiest_direction_less_the_perfect_crystal_eV": {"r²SCAN": -0.38, "PBEsol": -0.31, "RPBE": -0.31}, "agreement": "The methods agree on the sign. In r²SCAN, PBEsol and RPBE that flux has a lower activation energy along the boundary. They span 0.07 eV, or 18% of the largest."}, "log10_rates": {"about": "The common logarithm of (kT/h) exp(−E/kT), per second, with that activation energy as E. The prefactor is assumed, and entropies and correlation are left out, so it may be off by a few powers of ten.", "at_100_C": {"easiest direction": {"r²SCAN": -41.9, "PBEsol": -40.1, "RPBE": -36.4, "spread": 5.5}, "perfect crystal": {"r²SCAN": -46.4, "PBEsol": -44.1, "RPBE": -40.2, "spread": 6.2}}, "at_400_C": {"easiest direction": {"r²SCAN": -17.2, "PBEsol": -16.2, "RPBE": -14.2, "spread": 3.0}, "perfect crystal": {"r²SCAN": -19.7, "PBEsol": -18.4, "RPBE": -16.3, "spread": 3.4}}}}, "structures": {"of": "Hf in place of Mo, with one Mo vacancy, at the boundary, relaxed in r²SCAN", "cell_A": [[8.9117, 0.0, 0.0], [4.4559, 8.186, 0.0], [0.0, 0.0, 25.8702]], "boundary_at_z_A": 12.94, "symbols": "Mo Mo Mo Mo Mo Mo Mo Mo Mo Mo Mo Mo Mo Mo Mo Mo Mo Mo Mo Mo Mo Mo Mo Mo Mo Mo Mo Mo Mo Mo Mo Mo Mo Mo Mo Mo Mo Mo Mo Mo Mo Mo Mo Mo Mo Mo Mo Mo Mo Mo Mo Mo Mo Mo Mo Mo Mo Mo Mo Mo Mo Mo Mo Mo Mo Mo Mo Mo Mo Mo Mo Mo Mo Mo Mo Mo Mo Mo Mo Mo Mo Mo Mo Mo Mo Mo Mo Mo Mo Mo Mo Mo Mo Mo Mo Mo Mo Mo Mo Mo Mo Mo Mo Mo Mo Mo Mo Mo Mo Mo Mo Mo Mo Mo Mo Mo Mo Mo Hf", "lowest_form_A": [[2.23, 0.47, 0.0], [0.0, 2.27, 1.36], [0.0, 2.27, 24.51], [6.68, 0.47, 0.0], [4.46, 2.27, 1.36], [4.46, 2.27, 24.51], [6.68, 3.2, 0.0], [4.46, 5.0, 1.36], [4.46, 5.0, 24.51], [6.68, 5.92, 0.0], [4.46, 7.73, 1.36], [4.46, 7.73, 24.51], [11.14, 3.2, 0.0], [8.91, 5.0, 1.36], [8.91, 5.0, 24.51], [11.14, 5.92, 0.0], [8.91, 7.73, 1.36], [8.91, 7.73, 24.51], [2.23, 1.37, 2.62], [-0.0, 0.45, 3.91], [2.22, 2.27, 5.19], [-0.0, 1.37, 6.48], [2.23, 0.47, 7.77], [-0.0, 2.26, 9.09], [2.23, 1.38, 10.34], [2.26, 2.27, 12.98], [2.2, 1.34, 15.52], [-0.0, 2.25, 16.79], [2.23, 0.46, 18.1], [-0.0, 1.36, 19.4], [2.22, 2.27, 20.69], [-0.0, 0.44, 21.96], [2.23, 1.37, 23.26], [6.68, 1.37, 2.62], [4.45, 0.45, 3.9], [6.68, 2.27, 5.19], [4.45, 1.37, 6.48], [6.68, 0.47, 7.77], [4.45, 2.28, 9.05], [6.67, 1.38, 10.34], [4.45, 0.47, 11.58], [6.63, 2.27, 12.98], [4.45, 0.45, 14.34], [6.7, 1.34, 15.52], [4.45, 2.28, 16.82], [6.68, 0.46, 18.1], [4.45, 1.36, 19.39], [6.68, 2.27, 20.69], [4.45, 0.45, 21.97], [6.68, 1.37, 23.26], [6.68, 4.1, 2.61], [4.46, 3.18, 3.9], [6.68, 5.01, 5.19], [4.45, 4.1, 6.48], [6.69, 3.2, 7.76], [4.45, 5.01, 9.04], [6.67, 4.09, 10.32], [4.45, 3.2, 11.58], [6.67, 4.99, 12.96], [4.45, 3.2, 14.29], [6.67, 4.08, 15.55], [4.45, 5.0, 16.82], [6.69, 3.18, 18.11], [4.45, 4.09, 19.39], [6.68, 5.0, 20.69], [4.45, 3.17, 21.97], [6.68, 4.1, 23.26], [6.68, 6.83, 2.61], [4.45, 5.9, 3.9], [6.68, 7.73, 5.19], [4.45, 6.84, 6.49], [6.68, 5.92, 7.77], [4.45, 7.74, 9.06], [6.65, 6.83, 10.35], [4.45, 5.88, 11.61], [6.81, 7.67, 12.96], [4.45, 5.98, 14.29], [6.65, 6.82, 15.54], [4.45, 7.74, 16.81], [6.68, 5.91, 18.11], [4.45, 6.83, 19.38], [6.68, 7.73, 20.68], [4.45, 5.9, 21.97], [6.68, 6.83, 23.26], [11.14, 4.1, 2.61], [8.91, 3.18, 3.9], [11.14, 5.01, 5.19], [8.91, 4.09, 6.48], [11.13, 3.2, 7.76], [8.91, 5.03, 9.04], [11.14, 4.09, 10.32], [8.9, 3.29, 11.6], [11.14, 4.99, 12.95], [8.9, 3.15, 14.29], [11.14, 4.08, 15.55], [8.91, 5.01, 16.82], [11.13, 3.18, 18.11], [8.91, 4.08, 19.38], [11.14, 5.0, 20.69], [8.91, 3.18, 21.97], [11.14, 4.1, 23.26], [11.14, 6.83, 2.61], [8.91, 5.9, 3.9], [11.14, 7.73, 5.19], [8.91, 6.83, 6.47], [11.14, 5.92, 7.77], [8.91, 7.74, 9.05], [11.16, 6.83, 10.35], [8.9, 5.92, 11.55], [10.99, 7.67, 12.96], [8.9, 5.86, 14.29], [11.16, 6.82, 15.54], [8.91, 7.72, 16.83], [11.14, 5.91, 18.11], [8.91, 6.82, 19.4], [11.14, 7.73, 20.68], [8.91, 5.9, 21.96], [11.14, 6.83, 23.26], [-0.01, 0.51, 11.91]], "top_of_the_easiest_route_A": [[2.23, 0.47, 0.0], [0.0, 2.27, 1.36], [0.0, 2.27, 24.51], [6.68, 0.47, 0.0], [4.46, 2.27, 1.36], [4.46, 2.27, 24.51], [6.68, 3.2, 0.0], [4.46, 5.0, 1.36], [4.46, 5.0, 24.51], [6.68, 5.92, 0.0], [4.46, 7.73, 1.36], [4.46, 7.73, 24.51], [11.14, 3.2, 0.0], [8.91, 5.0, 1.36], [8.91, 5.0, 24.51], [11.14, 5.92, 0.0], [8.91, 7.73, 1.36], [8.91, 7.73, 24.51], [2.22, 1.37, 2.62], [-0.01, 0.44, 3.9], [2.22, 2.27, 5.18], [-0.02, 1.36, 6.46], [2.21, 0.42, 7.72], [-0.03, 2.27, 9.02], [-0.06, 0.38, 11.64], [2.26, 2.31, 12.98], [0.02, 0.5, 14.3], [2.24, 1.38, 15.58], [0.02, 2.31, 16.83], [2.24, 0.47, 18.11], [0.01, 1.37, 19.4], [2.24, 2.28, 20.69], [0.0, 0.45, 21.97], [2.23, 1.38, 23.26], [6.68, 1.37, 2.61], [4.45, 0.44, 3.9], [6.67, 2.26, 5.19], [4.44, 1.36, 6.47], [6.67, 0.43, 7.76], [4.48, 2.27, 9.03], [6.66, 1.34, 10.33], [4.5, 0.42, 11.61], [6.67, 2.25, 12.96], [4.47, 0.48, 14.33], [6.7, 1.36, 15.55], [4.47, 2.3, 16.84], [6.7, 0.47, 18.11], [4.47, 1.37, 19.4], [6.69, 2.28, 20.69], [4.46, 0.45, 21.97], [6.69, 1.38, 23.26], [6.68, 4.1, 2.62], [4.45, 3.17, 3.9], [6.67, 5.0, 5.2], [4.44, 4.09, 6.46], [6.67, 3.16, 7.76], [4.45, 4.99, 9.02], [6.69, 3.99, 10.33], [4.45, 3.3, 11.56], [6.7, 4.97, 12.97], [4.48, 3.19, 14.29], [6.7, 4.11, 15.53], [4.47, 5.03, 16.8], [6.7, 3.2, 18.11], [4.47, 4.11, 19.4], [6.69, 5.01, 20.69], [4.46, 3.18, 21.97], [6.69, 4.1, 23.26], [6.68, 6.82, 2.62], [4.45, 5.9, 3.9], [6.67, 7.72, 5.19], [4.43, 6.81, 6.46], [6.66, 5.9, 7.79], [4.39, 7.73, 9.01], [5.88, 6.43, 10.86], [6.77, 7.77, 13.01], [4.48, 5.95, 14.11], [6.69, 6.82, 15.54], [4.47, 7.74, 16.8], [6.7, 5.93, 18.1], [4.47, 6.83, 19.39], [6.69, 7.74, 20.69], [4.46, 5.91, 21.97], [6.69, 6.83, 23.26], [11.14, 4.1, 2.62], [8.9, 3.18, 3.9], [11.13, 4.99, 5.19], [8.9, 4.09, 6.47], [11.12, 3.18, 7.78], [8.86, 5.01, 9.07], [11.15, 4.11, 10.33], [8.92, 3.16, 11.6], [11.16, 5.0, 12.94], [8.92, 3.22, 14.31], [11.17, 4.11, 15.52], [8.93, 5.03, 16.82], [11.16, 3.21, 18.11], [8.92, 4.11, 19.4], [11.15, 5.01, 20.69], [8.92, 3.18, 21.97], [11.14, 4.1, 23.26], [11.14, 6.83, 2.62], [8.9, 5.9, 3.91], [11.13, 7.72, 5.18], [8.9, 6.81, 6.48], [11.12, 5.9, 7.76], [8.9, 7.71, 9.06], [11.16, 6.75, 10.35], [8.88, 5.89, 11.56], [11.12, 7.71, 12.9], [8.95, 5.92, 14.28], [11.18, 6.83, 15.53], [8.93, 7.75, 16.83], [11.16, 5.93, 18.1], [8.92, 6.83, 19.4], [11.15, 7.74, 20.69], [8.92, 5.91, 21.97], [11.14, 6.83, 23.26], [2.22, 1.26, 10.36]]}, "run_times": ["search for forms and paths on the learned potential PET-MAD, 13 runs (119 to 129 atoms): 2 to 3,413 s each on 8 vCPUs (AMD EPYC, Intel Xeon).", "search for forms and paths on the learned potential PET-MAD, 2 runs (119 to 121 atoms): 1,122 to 2,887 s each on 16 vCPUs (AMD EPYC, Intel Xeon).", "force constants on the learned potential PET-MAD, from which DFT's optimiser starts, 7 runs (119 to 120 atoms): 34 to 114 s each on 8 vCPUs (AMD EPYC, Intel Xeon).", "r²SCAN relaxations of forms, paths and saddles in the DFT code, 8 runs (119 to 120 atoms): 22 to 83 s each on one H100.", "r²SCAN single point, with a search for lower electronic states, in the DFT code, 20 runs (119 to 128 atoms): 35 to 53 s each on one H100.", "PBEsol stresses of the perfect crystal, for its lattice, in the DFT code (1 atoms): 5 s on 16 vCPUs (AMD EPYC).", "PBEsol single point, with a search for lower electronic states, in the DFT code, 8 runs (119 to 128 atoms): 20 to 30 s each on one H100.", "RPBE stresses of the perfect crystal, for its lattice, in the DFT code (1 atoms): 4 s on 16 vCPUs (AMD EPYC).", "RPBE single point, with a search for lower electronic states, in the DFT code, 8 runs (119 to 128 atoms): 16 to 24 s each on one H100.", "r²SCAN single point, with a search for lower electronic states, in the DFT code (120 atoms): 39 s on one H200.", "PBEsol single point, with a search for lower electronic states, in the DFT code (120 atoms): 22 s on one H200.", "RPBE single point, with a search for lower electronic states, in the DFT code (120 atoms): 23 s on one H200.", "r²SCAN relaxations of forms, paths and saddles in the DFT code, 6 runs (127 to 128 atoms): 589 to 1,568 s each on 8 vCPUs (AMD EPYC 9755).", "r²SCAN single point, with a search for lower electronic states, in the DFT code (128 atoms): 265 s on 16 vCPUs (AMD EPYC).", "PBEsol single point, with a search for lower electronic states, in the DFT code (128 atoms): 143 s on 16 vCPUs (AMD EPYC).", "RPBE single point, with a search for lower electronic states, in the DFT code (128 atoms): 108 s on 16 vCPUs (AMD EPYC)."]}